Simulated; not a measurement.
{"formula": "YSc2N3", "space_group": "P-3m1", "property": "point defect", "of": {"defect": "Mg on Sc's site"}, "method": {"name": "r²SCAN supercell at one k-point, searched from several starting structures in PBEsol, relaxed in VASP, given its energies by single points in our DFT code, corrected for its size, and set against HSE06's band edges", "program": "VASP 6.6.1 for the supercells' structures, with our DFT code for their energies, our DFT code for the band edges and the permittivity, and pydefect 0.10.1 for the correction", "known_error": "Twenty-four acceptors' levels were 0.26 eV from measured ones on average, and mostly too deep; formation energies were 0.5 eV off for Schottky and Frenkel pairs, nearly all in halides, and a like calculation of neutral oxygen vacancies was 0.8 eV off. All those tests but the oxygen vacancies' had VASP's energies for the supercells, and not our DFT code's. The cells weren't relaxed again in our DFT code, which would usually change the energies only slightly."}, "notes": ["Charges from +1 to −1 were calculated, in a supercell of 54 atoms whose images lie 9.8 Å apart. There, at one mean-value k-point, away from Γ, VASP relaxed ten defect structures with PBEsol, and then, with r²SCAN, the best at each charge that the defect held. A relaxation stops, often at its first step in the second functional, once it is predicted to gain under 4 meV more in the first or 8 meV in the second, and that gain is counted. One that runs out of steps may have up to 50 meV left. The size correction (after Kumagai and Oba) uses a static permittivity of 59.", "Only the nearest neighbours are listed, so longer bonds may be left out."], "caution": "Some of these results are doubtful; see the notes after them.", "values": {"host_band_gap_eV": 0.91, "stable_charges": [0, -1], "transition_levels": [{"charges": "0/-1", "above_valence_band_eV": 0.0, "below_conduction_band_eV": 0.91, "kind": "shallow acceptor"}], "formation_energy_with_fermi_level_at_valence_band_top_eV": {"0": 1.46, "-1": 1.47}, "formation_energy_with_fermi_level_in_mid_gap_eV": 1.01, "growth_for_these_energies": {"favours_the_defect": "most", "chemical_potentials_from_elements_at_0_K_eV": {"Mg": -0.85, "Sc": -3.33}, "in_equilibrium_with": ["the phases into which the crystal would decompose, in its place", "N₂ gas at 1000 K and 1 bar", "solid ScN from the Materials Project", "solid Mg₃N₂ from the Materials Project"]}}, "structure": {"cell": {"a": 3.278, "c": 8.029}, "sites": [["Y", "1a", 0, 0, 0], ["Sc", "2d", "1/3", "2/3", 0.3404], ["N", "1b", 0, 0, 0.5], ["N", "2d", "1/3", "2/3", 0.8198]], "relaxed_in": "r²SCAN", "starting_structure": "a calculated one from the Open Quantum Materials Database"}, "ground_state": {"method": "r²SCAN", "program": "our DFT code", "energy_above_hull_meV_per_atom": 54, "magnetic_order": "none"}, "notes_on_the_results": {"notes": ["Aligned by the mean electrostatic potential, HSE06's valence-band top lies 0.42 eV below r²SCAN's, and its conduction-band bottom 0.13 eV above r²SCAN's, whose gap is 0.36 eV with the supercell's settings. Unless it is said below, a deep level stays put while those edges move, so its depth changes by that edge's shift.", "The formation energies and levels are from single points in our DFT code with r²SCAN, at the same k-point, on the structures that VASP relaxed: the perfect cell's and the defect's at charges of +1 and −1. The elements' energies are our DFT code's too, as the chemical potentials are. The structures, the spins, the orbitals that decide which states count and the band masses are VASP's. So are r²SCAN's own gap and band edges above.", "The level (0/−1) is shallow: no deeper state of its hole was found by a search that began in PBEsol, and a hydrogen-like model with a calculated band mass of 0.42 free-electron masses binds it by under 0.01 eV.", "At a charge of −1, it has 6 N at 2.33 Å, where Sc had 6 N at 2.29 Å.", "These energies put the crystal 54 meV per atom above its competing phases of other formulas, so it is taken as level with them, which narrows the chemical potentials' range or fixes them.", "With the Fermi level at the valence-band top, the formation energy is 3.64 eV at a charge of +1. By these runs that charge is never stable, and in a larger cell the defect may not keep it.", "N₂ is taken as no richer than at 1000 K and 1 bar, and all else is at 0 K. No growth is in equilibrium with so unstable a crystal. Its own atoms' chemical potentials are on average 0.05 eV higher than those that are used, and one element's may be many times that, which would shift the formation energies, but not the levels.", "The remaining notes are on the crystal's structure and ground state.", "In r²SCAN, a gap as narrow as this crystal's is often half the real one, or less."]}, "run_times": {"this_property": ["Our DFT code, r²SCAN single point, 4 runs: from 7 s (6 atoms, 144 k-points) to 49 s (54 atoms, 1 k-point, charged cell) on 4 vCPUs (Intel Xeon), summing to 2.0 min.", "Our DFT code, HSE06 single point with band energies (6 atoms, 243 k-points, bands at 1 k-point): 19 s on 16 vCPUs (AMD EPYC).", "Our DFT code, r²SCAN single point with band energies (6 atoms, 243 k-points, bands at 4 k-points): 4 s on 4 vCPUs (Intel Xeon 6975P-C).", "Our DFT code, r²SCAN DFPT Γ-point phonons, permittivity and Born charges with their ground state (6 atoms, 400 k-points, 1,176-point k-mesh for the density and further k-points of its own for the field's response): 26 s on 16 vCPUs (AMD EPYC).", "pydefect, finite-size charge corrections, 10 runs: 2 to 4 s each on 4 vCPUs (Intel Xeon), summing to 32 s.", "Its runs, timed or not, include those on the perfect crystal, and any on an element, but not those behind its hull of competing phases."]}}